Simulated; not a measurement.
{"formula": "UAu2In", "space_group": "Fm-3m", "property": "surface energy and work function", "of": {"face": "(1 1 1)", "termination": "half a plane of In, with Au at 1.02 Å beneath it as cut"}, "method": {"name": "r²SCAN on a slab", "program": "dft", "known_error": "In our r²SCAN tests on four faces of Fe and Ni, work functions were 0.25 to 1.0 eV too low, and Fe's mean surface energy matched measurement; other magnets' are untested."}, "notes": ["The slab was started in the crystal's magnetic order, and no other was tried at the face.", "Its f electrons can settle in other orbitals than the crystal's, which isn't checked directly. In our tests that moved a metal's surface energy by about 0.1 J/m², and made an oxide's far too high.", "The surface stress is rough: in our test on one face of a metal, it went from 0.8 to 1.9 N/m with the mesh and the thickness.", "The moments are sizes, for each element's outermost atoms, however deep those lie. Each is within a sphere whose radius is about 0.4 of its atom's shortest bond, so a change in that bond at the face changes the value by that alone.", "The cut leaves half of one plane on each side, and a face that ends in a whole plane can have very different values.", "The slab is bare and stoichiometric. A learned potential (PET-OMat) chose its cut and starting positions, from which r²SCAN relaxed it. A reconstruction may have been missed, and no other thickness was tried.", "The values leave out spin–orbit coupling.", "The remaining notes are on the crystal's structure and ground state.", "A partly filled 5f shell has several states in r²SCAN, and a calculation can end in one that is up to 0.1 eV per atom above the lowest, with another gap and another ranking of the magnetic orders. In our tests, r²SCAN's volumes for metals with moments on uranium ran from 4% too small to 7% too large.", "DFT can miss strong correlation in the 5f bands of uranium, so the real states at the Fermi level may be quite different.", "r²SCAN can give a metal moments that are too large, or that the real one lacks, and can choose the wrong order."], "caution": "Some of these results are doubtful; see the notes after them.", "values": {"surface_energy_J_per_m2": 1.13, "work_function_eV": 4.3, "tensile_surface_stress_averaged_over_directions_N_per_m": 0.8, "outer_atoms_move_out_from_slab_middle_A": {"In": -0.27}, "moment_within_spheres_of_topmost_atoms_μB": {"U": 2.52}, "their_moment_within_spheres_in_the_crystal_μB": {"U": 2.48}}, "structure": {"cell": {"a": 7.054}, "sites": [["U", "4a", 0, 0, 0], ["Au", "8c", 0.25, 0.25, 0.25], ["In", "4b", 0.5, 0.5, 0.5]], "relaxed_in": "r²SCAN", "starting_structure": "a measured one from the Crystallography Open Database", "slab": {"atoms": 24, "thickness_A": 12.2, "surface_cell": {"a": 4.94, "b": 8.72, "gamma": 90.0}}}, "ground_state": {"method": "r²SCAN", "program": "dft", "energy_above_hull_meV_per_atom": 0, "magnetic_order": "antiferromagnetic"}, "notes_on_the_results": {"notes": ["Those differ slightly, which adds to the error of any difference between the runs, and can by itself fail a check.", "The cut breaks 18.6 Au–In (3.05 Å), 13.9 Au–Au (3.50 to 3.59 Å), 13.9 U–In (3.50 to 3.59 Å) and 9.3 U–Au (3.05 Å) bonds per nm², for the two new faces together.", "Another cut of this face gives 1.16 J/m², as the mean of its two sides.", "The remaining notes are on the crystal's structure and ground state.", "The ground state's moments on uranium are the spins alone, without the orbital moments that spin–orbit coupling brings. The real moments on uranium, and their order, may be quite different, and in many such metals they vanish.", "In its magnetic order, a distortion strains the crystal by up to 1.8%, which is averaged out in the structure that is given.", "Spin–orbit coupling takes the ground state's density of states at the Fermi level from 0.58 to 0.69 per eV per atom."]}, "run_times": {"this_property": ["The learned potential PET-OMat, first guess at the structure, which DFT may not use (8 atoms): 9 s on 4 vCPUs (AMD EPYC).", "The learned potential PET-OMat, screening and relaxations of candidate slabs, 3 runs (at most 96 atoms): from 36 s (1 face) to 84 s (8 faces) on 16 vCPUs, summing to 2.6 min.", "r²SCAN relaxation in a fixed cell, 3 runs (spin-polarised, cell with vacuum, 4 steps): from 5.2 min (16 atoms, 64 k-points) to 22 min (24 atoms, 40 k-points) on 16 vCPUs (AMD EPYC), summing to 47 min.", "r²SCAN single point, 5 runs (spin-polarised): from 36 s (8 atoms, 1,232 k-points) to 5.0 min (24 atoms, 77 k-points, cell with vacuum) on 16 vCPUs (AMD EPYC), summing to 12 min.", "r²SCAN single point, 3 runs (spin-polarised): from 41 s (8 atoms, 1,210 k-points) to 27 min (24 atoms, 77 k-points, cell with vacuum) on 16 vCPUs (AMD EPYC), summing to 30 min.", "r²SCAN relaxation in a fixed cell, 2 runs (spin-polarised, cell with vacuum, 5 steps): 66 s (16 atoms, 64 k-points) and 6.9 min (24 atoms, 40 k-points) on 16 vCPUs (AMD EPYC).", "Together these used 27 vCPU-hours.", "These runs were for 5 cuts of its faces together."]}}